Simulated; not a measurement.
{"formula": "IrBi2", "space_group": "P2_1/c", "property": "surface energy and work function", "of": {"face": "(0 1 0)", "termination": "Bi, with Ir at 0.95 Å beneath it as cut"}, "method": {"name": "r²SCAN+rVV10 on a slab", "program": "dft", "known_error": "In our r²SCAN tests, work functions were 0.2 eV too low on average and up to 0.7 (37 faces of 16 crystals), and five elements' mean surface energies within 21% of measurement; compounds' are untested."}, "notes": ["The surface stress is rough: in our test on one face of a metal, it went from 0.8 to 1.9 N/m with the mesh and the thickness.", "The cut breaks 9.2 Ir–Bi (2.71 to 2.76 Å) bonds per nm², for the two new faces together.", "The slab is bare and stoichiometric. A learned potential (PET-OMat) chose its cut and starting positions, from which r²SCAN+rVV10 relaxed it. A reconstruction may have been missed, and no other thickness was tried.", "The values leave out spin–orbit coupling."], "caution": "The crystal's structure or ground state is in some doubt; see the notes after the results.", "structure": {"cell": {"a": 6.91, "b": 6.814, "c": 6.995, "beta": 115.94}, "sites": [["Ir", "4e", 0.228, 0.0014, 0.2105], ["Bi", "4e", 0.1541, 0.6396, 0.325], ["Bi", "4e", 0.3537, 0.1388, 0.622]], "relaxed_in": "r²SCAN+rVV10", "starting_structure": "a calculated one from the Materials Project", "slab": {"atoms": 24, "thickness_A": 13.6, "surface_cell": {"a": 6.91, "b": 7.0, "gamma": 115.9}}}, "values": {"surface_energy_J_per_m2": 1.09, "work_function_eV": 4.4, "tensile_surface_stress_averaged_over_directions_N_per_m": 0.5, "outer_atoms_move_out_from_slab_middle_A": {"Bi": {"least": 0.02, "greatest": 0.15}}}, "ground_state": {"method": "r²SCAN+rVV10", "program": "dft", "energy_above_hull_meV_per_atom": 0, "magnetic_order": "none"}, "notes_on_the_results": {"notes": ["The remaining notes are on the crystal's structure and ground state.", "The ground state's bands, in r²SCAN+rVV10, touch or overlap only slightly, and that functional can close a real gap.", "Spin–orbit coupling takes the ground state's density of states at the Fermi level from 0.07 to 0.05 per eV per atom."]}, "run_times": {"this_property": ["The learned potential PET-OMat, first guess at the structure, which DFT may not use (12 atoms): 8 s on 4 vCPUs (AMD EPYC).", "The learned potential PET-OMat, screening and relaxations of candidate slabs, 3 runs (at most 112 atoms): from 28 s (1 face) to 2.2 min (14 faces) on 16 vCPUs (Intel Xeon), summing to 3.7 min.", "r²SCAN+rVV10 relaxation in a fixed cell, 3 runs (24 atoms, 36 k-points, cell with vacuum): from 50 s to 72 s (both of those: 6 steps) on 16 vCPUs (AMD EPYC), summing to 3.0 min.", "r²SCAN+rVV10 single point, 6 runs: from 23 s (12 atoms, 640 k-points) to 56 s (24 atoms, 64 k-points, cell with vacuum) on 16 vCPUs (AMD EPYC), summing to 3.8 min.", "Together these used 2.8 vCPU-hours.", "These runs were for 3 cuts of its faces together."]}}